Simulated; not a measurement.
{"formula": "TiTaC2", "space_group": "R-3m", "property": "phonon-limited electrical resistivity", "method": {"name": "Harmonic phonons and their coupling to the electrons by linear response in PBEsol, with spin–orbit coupling, and then the Boltzmann equation, whose result our own script scales to the converged plasma energy", "program": "dft", "known_error": "In our tests on 16 heavy metals it gave 0.6 to 1.3 times the measured resistivities, and typically 0.85 times."}, "notes": ["The mesh of phonons stands for a supercell 12 Å wide. The electrons' smearing of 0.4 eV, with which the phonons were calculated, can hide a weak charge-density wave. For the sums over the Fermi surface, the phonons and their coupling were interpolated onto a much denser mesh.", "The resistivity that is given without an axis is the inverse of the conductivity's mean over directions, the mean free path is a mean too, and the plasma energy a root mean square.", "In our tests on 19 superconductors, which were without spin–orbit coupling, λ in PBEsol missed the value inferred from experiment by a factor of 1.4 on average.", "It's in PBEsol since the DFT code's linear response in r²SCAN doesn't take spin–orbit coupling."], "caution": "Some of these results are doubtful; see the notes after them.", "structure": {"cell": {"a": 3.114, "c": 15.209}, "sites": [["Ti", "3a", 0, 0, 0], ["Ta", "3b", 0, 0, 0.5], ["C", "6c", 0, 0, 0.251]], "relaxed_in": "r²SCAN", "starting_structure": "a calculated one from the Materials Project"}, "values": {"resistivity_300K_microohm_cm": 14, "resistivity_by_axis_300K_microohm_cm": {"a": 14, "c": 14}, "resistivity_rise_300K_percent_per_K": 0.47, "resistivity_77K_microohm_cm": 1.2, "resistivity_of_8nm_wire_along_best_of_three_axes_300K_microohm_cm": 28, "current_weighted_mean_free_path_300K_nm": 7.0, "drude_lifetime_300K_fs": 9.1, "electronic_thermal_conductivity_by_wiedemann_franz_300K_W_per_m_K": 52, "plasma_energy_eV": 6.2, "plasma_energy_by_axis_eV": {"a": 6.2, "c": 6.3}, "root_mean_square_fermi_speed_1e6_m_per_s": 0.72, "states_of_both_spins_at_fermi_level_per_eV_per_atom": 0.3, "electron_phonon_coupling_lambda": 0.48, "transport_electron_phonon_coupling": 0.6, "phonon_energy_below_which_half_of_the_transport_coupling_lies_meV": 35, "phonon_energy_below_which_half_of_the_resistivity_at_77K_lies_meV": 18}, "ground_state": {"method": "r²SCAN", "program": "dft", "energy_above_hull_meV_per_atom": 10, "magnetic_order": "none"}, "notes_on_the_results": {"notes": ["The values aren't for the structure given, but for the one to which it relaxes again in PBEsol without spin–orbit coupling, where its volume is 1.9% smaller.", "In μΩ cm, the resistivity is 1207 times the transport coupling, λ_tr, over the square of the plasma energy in eV, times 0.78 for how fully 300 K excites the phonons, and times 0.96 for the rest: the current favours the states that scatter least, and the bands change within kT of the Fermi level. The rise with temperature and the value at 77 K are by Ziman's formula, which at 77 K lay 10 to 80% above the full Boltzmann equation in our tests.", "The wire is a square one along a, the best of three directions at right angles, whose walls scatter every electron diffusely. Wires in other directions may differ: in our two tests on cubic metals, they gave up to 7% more in NiAl, and about twice as much in ReO₃.", "The mean free path isn't scaled to the converged plasma energy, and its convergence with the mesh for the Fermi surface wasn't checked. With an eighth of the points on the mesh for the Fermi surface, the resistivity comes out 4% higher, and changes by up to 4% along single directions, and the wire's differs by 5%. The full mesh's density of states is within 3% of the converged one. The phonons' own mesh wasn't refined.", "The remaining notes are on the crystal's structure and ground state.", "The crystal lies 10 meV per atom above another structure of this formula, one from our own calculations in space group I4_1/amd."]}, "run_times": {"this_property": ["PBEsol single point (4 atoms, 256 k-points): 5 s on 4 vCPUs (AMD EPYC).", "PBEsol relaxation (4 atoms, 864 k-points, 6 steps): 9 s on 4 vCPUs (AMD EPYC).", "PBEsol relaxation (4 atoms, 5,324 k-points, 5 steps): 9 s on 16 vCPUs (AMD EPYC).", "PBEsol+SOC DFPT electron–phonon coupling with its ground state, Boltzmann resistivity and Eliashberg equations (4 atoms, 864 k-points, 32-point q-mesh, 16,384-point fine k- and q-mesh): 30 min on 60 vCPUs (AMD EPYC).", "Together these used 30 vCPU-hours."]}}